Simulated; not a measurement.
{"formula": "Tl2BiP2S7", "space_group": "C2/c", "property": "relaxed structure and ground state", "method": {"name": "optB88-vdW", "program": "VASP 6.6.1", "in_general": "The crystal is relaxed with density functional theory in VASP, a plane-wave PAW code, using optB88-vdW, a nonlocal van der Waals functional, with spin. DFT starts from a learned potential's guess (PET-MAD or PET-OMat) where that lies near the starting structure, and from the starting structure too where the guess goes far. A few collinear magnetic orders are tried wherever a moment survives, and the relaxation keeps the starting symmetry unless such an order lowers it. All this is at 0 K, for perfectly ordered crystals, without zero-point energy, spin–orbit coupling or a Hubbard U. VASP gives the energies, forces and stresses, and our own optimiser moves the atoms and the cell, with the stress corrected for the finite cutoff.", "caveats": ["Spin–orbit coupling, which is left out, may narrow this gap. In our tests on 266 insulators with bismuth, pooled over methods from PBE and r²SCAN to hybrids and G₀W₀, it took 0.45 eV off the gap in the median, and up to 1.7."]}, "values": {"volume_Å3_per_atom": 26.06, "density_g_per_cm3": 4.8, "formation_energy_eV_per_atom": -0.419, "band_gap_eV": 1.94, "least_direct_gap_eV": 2.01, "magnetic_order": "none"}, "structure": {"cell": {"a": 23.281, "b": 6.744, "c": 18.567, "beta": 120.88}, "sites": [["Tl", "8f", 0.0088, 0.0324, 0.3816], ["Tl", "8f", 0.1807, 0.4896, 0.5253], ["Bi", "8f", 0.162, 0.4478, 0.745], ["P", "8f", 0.0491, 0.4725, 0.811], ["P", "8f", 0.1627, 0.0125, 0.1348], ["S", "8f", 0.0264, 0.4751, 0.9016], ["S", "8f", 0.0979, 0.2181, 0.8091], ["S", "8f", 0.0984, 0.2248, 0.5839], ["S", "8f", 0.1017, 0.285, 0.3084], ["S", "8f", 0.105, 0.2635, 0.101], ["S", "8f", 0.218, 0.0272, 0.765], ["S", "8f", 0.2286, 0.0187, 0.0905]], "relaxed_in": "optB88-vdW", "starting_structure": "a measured one from the Crystallography Open Database", "before_relaxation": {"space_group": "C2/c", "cell": {"a": 22.964, "b": 6.694, "c": 18.472, "beta": 121.2}, "sites": [["Tl", "8f", 0.011, 0.0234, 0.3864], ["Tl", "8f", 0.1819, 0.4988, 0.5269], ["Bi", "8f", 0.1605, 0.4558, 0.7454], ["P", "8f", 0.0488, 0.4824, 0.8112], ["P", "8f", 0.1624, 0.0021, 0.1348], ["S", "8f", 0.0242, 0.4837, 0.8996], ["S", "8f", 0.0985, 0.2295, 0.8104], ["S", "8f", 0.0986, 0.2356, 0.5827], ["S", "8f", 0.1015, 0.2754, 0.3088], ["S", "8f", 0.1048, 0.252, 0.0982], ["S", "8f", 0.2168, 0.0349, 0.7642], ["S", "8f", 0.2305, 0.0085, 0.0931]]}}, "measured": ["Measured at 175 K: a = 22.964 Å, b = 6.694 Å, c = 18.472 Å and β = 121.20° (McGuire et al., Chemistry of Materials, 2005; COD 4000519). The relaxed volume is 3.0% larger. In the measured cell, the relaxed fractional coordinates put every atom within 0.10 Å of its measured place."], "notes_on_the_results": {"notes": ["Relaxed Tl₂BiP₂S₇: space group C2/c, 48 atoms in the primitive cell, 26.06 Å³ per atom, 4.80 g/cm³", "Neighbours: Tl1 has 9 S at 3.23 to 3.56 Å [1 more S at 4.03 Å]. Tl2 has 8 S at 3.13 to 3.73 Å [1 more S at 3.97 Å]. Bi has 7 S at 2.80 to 3.06 Å. P1 has 3 S (1 at 2.00, 1 at 2.06 and 1 at 2.07 Å) and 1 P at 2.25 Å. P2 has 4 S at 2.05 to 2.09 Å. S1 has 1 P at 2.00 Å and 3 Tl (1 at 3.13, 1 at 3.34 and 1 at 3.44 Å). S2 and S5 have 1 P at 2.05 to 2.07 Å, 1 Bi at 2.80 to 3.01 Å and 2 Tl at 3.22 to 3.54 Å. S3, S4 and S7 have 1 P at 2.06 to 2.08 Å, 1 Bi at 2.81 to 2.98 Å and 3 Tl at 3.19 to 3.73 Å. S6 has 1 P at 2.09 Å, 2 Bi at 2.94 and 3.06 Å and 1 Tl at 3.37 Å. The shortest Bi–P distance is 3.43 Å and Tl–P 3.57 Å.", "DFT ends in this structure both from the starting structure and from a learned potential's guess.", "Formation energy: −0.419 eV per atom, from hcp Tl (space group P6_3/mmc), rhombohedral Bi (space group R-3m), black P (space group Cmce; measured enthalpies usually start from red P or else from white P, which lies higher) and orthorhombic S₈ (space group Fddd).", "Magnetism: no moments survive from a start with parallel spins.", "Band gap (optB88-vdW): 1.94 eV, indirect, from the zone-boundary point k = (0.5, 0.5, 0) to a point near k = (0.33, 0, −0.5). The least direct gap is 2.01 eV, at a point near k = (0.42, 0, −0.63). Spin–orbit coupling, which is left out, may narrow this gap. In our tests on 266 insulators with bismuth, pooled over methods from PBE and r²SCAN to hybrids and G₀W₀, it took 0.45 eV off the gap in the median, and up to 1.7. Here k is in the reciprocal axes of the conventional cell."]}, "run_times": {"this_calculation": ["The learned potential PET-MAD, first guess at the structure, which DFT may not use (48 atoms): 35 s on 4 vCPUs (AMD EPYC).", "VASP, optB88-vdW single point, 2 runs (48 atoms, 5 k-points, spin-polarised, light settings): 3.5 to 4.8 min each on 32 vCPUs.", "The learned potential PET-OMat, finite-difference Hessian to precondition DFT's relaxation, 3 runs (48 atoms): 17 s each on 4 vCPUs (Intel Xeon), summing to 51 s.", "VASP, optB88-vdW relaxation, 3 runs (48 atoms): from 8.3 min (3 k-points, 4 steps) to 27 min (24 k-points, 3 steps) on 32 vCPUs, summing to 55 min.", "VASP, optB88-vdW single point with band energies (48 atoms, 10 k-points, bands at 80 k-points): 31 min on 32 vCPUs (AMD EPYC).", "Together these used 50 vCPU-hours."]}}